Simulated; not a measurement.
{"fragment": "CH3CH(CH3)OH", "formula": "C3H8O", "covered_by": "(Cp)*, 3 in the cell, or 1.9 a nm²", "abbreviations": {"Cp": "cyclopentadienyl, C5H5"}, "face": "Ir(111)", "about": "Part of a network of reactions for the thermal atomic layer deposition of Ir on itself. The slab was cut from the crystal at rev-vdW-DF2's lattice (a = 3.859 Å), and is 11.1 Å thick, with its lowest 67% of atoms held. In rev-vdW-DF2's tests of this slab with Cl, CO and an adatom, a finer k-mesh than the energies' moved an energy of adsorption by up to 0.02 eV (1.0%), a wider cell (where the site was the same) by 0.05 eV (2.3%), and more held layers by 0.06 eV (2.9%), where the percentages are of those energies' mean size.", "method": "Plane-wave PAW DFT in our DFT code. rev-vdW-DF2 made the structures and vibrations, from starts that learned potentials proposed, and r²SCAN+rVV10, optB88-vdW and RPBE are single points on those structures. optB88-vdW is close kin to rev-vdW-DF2, so their agreement shows little. RPBE has no dispersion, so it binds large fragments too weakly, to the slab and to each other. A star marks what is adsorbed. Energies are electronic, with no zero-point energy unless they say so. PET-MAD ran with D3 dispersion. The slab is Ir150, with its lowest 100 atoms held, in a cell of 1.61 nm² by 30 Å, with a dipole correction. Its k-mesh is 2×2 shifted for structures and 3×3 shifted for energies, which are extrapolated from a Gaussian smearing of 0.2 eV. Each energy had a search for lower electronic states. rev-vdW-DF2's also tested for a magnet, and the other methods have spin only where it found one. In a bond or a structure the slab's atoms are marked (s) and the layer's (l), and z is from the slab's highest atom under the layer alone. Atoms count as bonded within 1.22 times the sum of their covalent radii plus 0.1 Å, and hollows of different stacking aren't told apart. Wavenumbers are with the slab held still, so by the reduced mass the stretch of a bond to one of its atoms is too low, by up to about half where that atom is much the lighter. The layer is held still too, so the stretch of a heavy atom's bond to one of its light atoms can be several times too low. The layer's copies are spectators, and whatever the equation names is added to them. Every structure has that same count, which stay whole on the slab but are arranged anew, and its energy is taken against the layer alone, as its own search arranged it, which needn't be the lowest way. What is added can squeeze the spectators into the rest of a small cell, which can cost more than on a wide face at this coverage. Only a metal atom that is added, bare or in a complex, may bond to spectators, and not if one of its ligands is their like. Any other bond to one counts as another species, and so as another step. Whether such a layer would form, or last at a process's temperature, isn't tested here.", "the_layer_alone_in_rev-vdW-DF2": {"copies_by_their_bonds": {"C to 1 Ir (×5)": 3}}, "known_errors": ["Against 9 binding energies of H, O and small molecules on Ru, Rh and Ir, derived from measurements, the mean absolute error was 0.33 eV (29% of the mean size) in rev-vdW-DF2, 0.49 (43%) in r²SCAN+rVV10, 0.33 (29%) in optB88-vdW and 0.29 (25%) in RPBE. In rev-vdW-DF2, all of them were too strong. RPBE's error is mostly that of NH₃ and two alkanes, which it binds too weakly or not at all. In rev-vdW-DF2, 7 differences between them of over 0.2 eV (0.61 on average) were 25% off, and 100% had the right sign. So rev-vdW-DF2 missed our pass mark (0.2 eV and 25%, with differences under 50% off and 85% right in sign). Trends between faces are barely tested. No measured case had a halogen, a precursor or a large ligand, or was on Mo or a compound.", "That check is of clean faces. Among spectators only two values were checked, water's binding among O on Ru and CO's barrier to burning among O on Rh (with 0.44 of a layer, against the measured 0.5), and the mean absolute error was 0.18 eV (20% of the mean size) in rev-vdW-DF2, 0.33 (37%) in r²SCAN+rVV10, 0.18 (21%) in optB88-vdW and 0.27 (30%) in RPBE. These are too few for a pass.", "A lower arrangement may exist. A fragment that is no step's reactant has seldom had such a start.", "Of 161 random states and tops on covered faces, a search twice as long from another seed found one lower by over 0.1 eV for 29 (18%), by 1.12 eV at most, and only a higher one for 25. It found one for 1 of the 2 that had none.", "In 14 random cases with no spin in the narrower cells, VASP's r²SCAN+rVV10 gave the saddles' heights over their two ends within 0.008 eV of this program's on average (1.0% of their mean size), and 0.04 eV at worst."], "search": "The learned potential PET-MAD relaxed 73 starts, and then 32 changes to the lowest. Another learned potential relaxed the lowest again. DFT relaxed 4 of the proposed structures.", "reaction": "CH3CH(CH3)OH(g) → CH3CH(CH3)OH*", "its_energy_eV": {"covered": {"rev-vdW-DF2": -0.68, "r²SCAN+rVV10": -0.87, "optB88-vdW": -0.77, "signs": "differ, but only by RPBE's"}, "clean": {"rev-vdW-DF2": -0.86, "r²SCAN+rVV10": -1.09, "optB88-vdW": -0.91, "RPBE": 0.03}}, "rise_from_the_clean_face_eV": {"rev-vdW-DF2": 0.18, "r²SCAN+rVV10": 0.21, "optB88-vdW": 0.15, "signs": "agree"}, "in_rev-vdW-DF2": {"bonded": "no bond to the slab", "bonded_on_the_clean_face": "O to 1 Ir", "bonds_to_the_slab_Å": "none, and the nearest contact is 2.38 Å", "own_bonds_Å": {"C1–C5": 1.51, "C5–C7": 1.52, "C5–O11": 1.46}, "bader_charge_e": 0.03, "bader_charges_e": {"C1": 0.02, "C5": 0.43, "C7": 0.02, "O11": -1.02}, "work_function_eV": {"the_layer_alone": 4.04, "with_it": 3.8}, "wavenumbers_cm-1": "44 53 68 93 111 167 222 261 361 403 484 575 786 899 907 925 1064 1089 1149 1220 1301 1334 1353 1363 1417 1423 1439 1446 2752 2894 2933 2973 2997 3003 3010 3418", "to_the_nearest_spectators_Å": ["H2–H(l) 2.49", "H2–H(l) 2.82", "H6–H(l) 2.88"], "structure_Å": "C1 0.00 0.00 3.36; H2 0.12 0.64 2.47; H3 -0.91 0.32 3.90; H4 0.87 0.14 4.02; C5 -0.13 -1.45 2.95; H6 -0.98 -1.56 2.24; C7 -0.29 -2.42 4.10; H8 -0.39 -3.46 3.72; H9 0.56 -2.37 4.79; H10 -1.21 -2.19 4.66; O11 1.09 -1.78 2.21; H12 1.12 -2.76 2.08; H(l) 0.83 3.02 2.57; H(l) -1.35 3.04 2.57; H(l) -3.59 -0.34 2.42"}, "notes": ["Some of the clean face's values are from a cell of another width.", "CH3CH(CH3)OH* is bound differently on the clean face (O to 1 Ir), so the two faces' values are of unlike states."], "run_times": ["a search for a fragment's layers with the learned potential PET-MAD (230 atoms): 4,885 s on 16 vCPUs (AMD EPYC).", "anneals by molecular dynamics, and relaxations with a learned potential, and not DFT (180 atoms): 146 s on one shared H100.", "relaxations with a learned potential, and not DFT, 2 runs (180 to 192 atoms): 1 to 4 s each on one shared H100.", "rev-vdW-DF2 relaxation of a slab in our DFT code, 8 runs (180 to 192 atoms): 257 to 1,415 s each on 16 vCPUs (AMD EPYC, Intel Xeon).", "a run of our DFT code that needed more memory, 2 runs (180 to 192 atoms): 338 to 883 s each on 16 vCPUs (AMD EPYC, Intel Xeon).", "rev-vdW-DF2 single point on a slab in our DFT code, with a search for lower electronic states, 2 runs (180 to 192 atoms): 749 to 884 s each on 32 vCPUs (AMD EPYC).", "a search for a fragment's poses with the learned potential PET-MAD (162 atoms): 1,286 s on 16 vCPUs (Intel Xeon).", "a search for a fragment's poses among spectators with the learned potential PET-MAD (192 atoms): 905 s on 16 vCPUs (AMD EPYC).", "r²SCAN+rVV10 single point on a slab in our DFT code, with a search for lower electronic states, 2 runs (180 to 192 atoms): 746 to 999 s each on 16 vCPUs (AMD EPYC).", "optB88-vdW single point on a slab in our DFT code, with a search for lower electronic states, 2 runs (180 to 192 atoms): 331 to 914 s each on 16 vCPUs (AMD EPYC, Intel Xeon).", "RPBE single point on a slab in our DFT code, with a search for lower electronic states, 2 runs (180 to 192 atoms): 233 to 235 s each on 16 vCPUs (AMD EPYC).", "rev-vdW-DF2 single point on a slab in our DFT code, with a search for lower electronic states (180 atoms): 118 s on 16 vCPUs (AMD EPYC).", "rev-vdW-DF2 force constants of an adsorbate by finite differences in our DFT code, 2 runs (192 atoms): 2,582 to 2,961 s each on 16 vCPUs (AMD EPYC, Intel Xeon)."]}